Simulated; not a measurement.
{"formula": "C12H10Br2CdN4S4", "space_group": "P2_12_12", "property": "band gap", "method": {"name": "HSE06, without phonons or spin–orbit coupling, but for the values that name the coupling", "program": "dft", "known_error": ""}, "notes": ["Coordinates of k are in the reciprocal axes of the conventional cell."], "values": {"band_gap_eV": 3.36, "gap_type": "indirect", "valence_top_at": "zone-boundary point k = (0, 0.5, 0.5)", "conduction_bottom_at": "Γ", "least_direct_gap_eV": 3.52, "least_direct_gap_at": "zone-boundary point k = (0, 0, 0.5)", "band_gap_with_spin_orbit_eV": 3.34}, "structure": {"cell": {"a": 10.907, "b": 16.499, "c": 4.932}, "sites": [["Cd", "2a", 0, 0, 0.2405], ["C", "4c", 0.0122, 0.3837, 0.2936], ["C", "4c", 0.0526, 0.2555, 0.5], ["C", "4c", 0.0829, 0.313, 0.3103], ["C", "4c", 0.0902, 0.6072, 0.4602], ["C", "4c", 0.1159, 0.6672, 0.6456], ["C", "4c", 0.1766, 0.8508, 0.2633], ["N", "4c", 0.0437, 0.7327, 0.6647], ["N", "4c", 0.182, 0.7981, 0.1044], ["H", "4c", 0.0675, 0.7751, 0.8092], ["H", "4c", 0.1025, 0.1994, 0.528], ["H", "4c", 0.1492, 0.5544, 0.4496], ["H", "4c", 0.161, 0.3031, 0.1779], ["H", "4c", 0.1921, 0.6639, 0.7867], ["S", "4c", 0.0652, 0.4559, 0.0585], ["S", "4c", 0.1677, 0.9224, 0.4954], ["Br", "4c", 0.1285, 0.0989, 0.945]], "relaxed_in": "r²SCAN+rVV10", "starting_structure": "a measured one from the Crystallography Open Database"}, "ground_state": {"method": "r²SCAN+rVV10", "program": "dft", "energy_above_hull_meV_per_atom": 238, "band_gap_eV": 2.57, "magnetic_order": "none"}, "notes_on_the_results": {"notes": ["The gap with spin–orbit coupling is HSE06's, less the 0.02 eV that the coupling takes from the gap in r²SCAN on this structure."]}, "run_times": {"this_property": ["HSE06 single point with band energies (66 atoms, 8 k-points, bands at 5 k-points): 83 s on 32 vCPUs (Intel Xeon).", "r²SCAN single point, 2 runs (66 atoms): 16 s (12 k-points) and 38 s (48 k-points) on 16 vCPUs (Intel Xeon).", "r²SCAN single point with band energies, 2 runs (66 atoms, 12 k-points): 43 s (bands at 19 k-points) and 77 s (bands at 39 k-points) on 16 vCPUs (Intel Xeon).", "r²SCAN+SOC single point with band energies (66 atoms, 12 k-points, with a search for the band edges over many further k-points): 7.6 min on 16 vCPUs (Intel Xeon).", "Together these used 3.5 vCPU-hours.", "Of these, the runs added for a study of the band edges with spin–orbit coupling (methods run: r²SCAN, r²SCAN+SOC) used 2.8 vCPU-hours.", "A calculation may also rest on runs that weren't added for it."]}}